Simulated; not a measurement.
{"formula": "MgRuSn4", "space_group": "I4/mcm", "property": "phonon-limited electrical resistivity", "method": {"name": "Harmonic phonons and their coupling to the electrons by linear response in r²SCAN, without spin–orbit coupling, and then the Boltzmann equation, whose result our own script scales to the converged plasma energy", "program": "dft", "known_error": "In our tests it gave 0.35 to 1.6 times the measured resistivities of 37 compounds, and typically 0.85 times."}, "notes": ["The mesh of phonons stands for a supercell 11 Å wide. The electrons' smearing of 0.4 eV, with which the phonons were calculated, can hide a weak charge-density wave. For the sums over the Fermi surface, the phonons and their coupling were interpolated onto a much denser mesh.", "The resistivity that is given without an axis is the inverse of the conductivity's mean over directions, the mean free path is a mean too, and the plasma energy a root mean square.", "In our tests on 20 superconductors, λ in r²SCAN was typically 1.5 times the value inferred from experiment."], "caution": "Some of these results are doubtful; see the notes after them.", "structure": {"cell": {"a": 6.779, "c": 11.301}, "sites": [["Mg", "4c", 0, 0, 0], ["Ru", "4a", 0, 0, 0.25], ["Sn", "16l", 0.1546, 0.6546, 0.1398]], "relaxed_in": "r²SCAN", "starting_structure": "a measured one from the Crystallography Open Database"}, "values": {"resistivity_300K_microohm_cm": 33, "resistivity_by_axis_300K_microohm_cm": {"a": 79, "c": 15}, "resistivity_rise_300K_percent_per_K": 0.36, "resistivity_77K_microohm_cm": 5.6, "resistivity_of_8nm_wire_along_best_of_three_axes_300K_microohm_cm": 23, "current_weighted_mean_free_path_300K_nm": 19, "drude_lifetime_300K_fs": 24, "electronic_thermal_conductivity_by_wiedemann_franz_300K_W_per_m_K": 22, "plasma_energy_eV": 2.5, "plasma_energy_by_axis_eV": {"a": 1.7, "c": 3.5}, "root_mean_square_fermi_speed_1e6_m_per_s": 0.45, "states_of_both_spins_at_fermi_level_per_eV_per_atom": 0.25, "electron_phonon_coupling_lambda": 0.26, "transport_electron_phonon_coupling": 0.26, "phonon_energy_below_which_half_of_the_transport_coupling_lies_meV": 16, "phonon_energy_below_which_half_of_the_resistivity_at_77K_lies_meV": 14}, "ground_state": {"method": "r²SCAN", "program": "dft", "energy_above_hull_meV_per_atom": 0, "magnetic_order": "none"}, "notes_on_the_results": {"notes": ["In μΩ cm, the resistivity is 1207 times the transport coupling, λ_tr, over the square of the plasma energy in eV, times 0.97 for how fully 300 K excites the phonons, and times 0.66 for the rest: the current favours the states that scatter least, and the bands change within kT of the Fermi level. The rise with temperature and the value at 77 K are by Ziman's formula, which at 77 K lay 10 to 80% above the full Boltzmann equation in our tests.", "The wire is a square one along c, the best of three directions at right angles, whose walls scatter every electron diffusely. Wires in other directions may differ: in our two tests on cubic metals, they gave up to 7% more in NiAl, and about twice as much in ReO₃.", "The mean free path isn't scaled to the converged plasma energy, and its convergence with the mesh for the Fermi surface wasn't checked. With an eighth of the points on the mesh for the Fermi surface, the resistivity comes out 4% lower, and changes by up to 5% along single directions, and the wire's differs by 4%. That is usually mostly the coarser mesh's own error, and no error bar. The full mesh's density of states is within 3% of the converged one. The phonons' own mesh wasn't refined. The phonons were calculated directly at none of the wavevectors that would double the primitive cell, so an instability there could be missed."]}, "run_times": {"this_property": ["r²SCAN single point, 2 runs (12 atoms): 10 s (32 k-points) and 33 s (432 k-points) on 4 vCPUs (Intel Xeon).", "r²SCAN relaxation (12 atoms, 144 k-points, 2 steps): 8 s on 16 vCPUs (Intel Xeon).", "r²SCAN DFPT electron–phonon coupling with its ground state, Boltzmann resistivity and Eliashberg equations (12 atoms, 243 k-points, 9-point q-mesh, 4,608-point fine k- and q-mesh): 3.1 h on 60 vCPUs (Intel Xeon).", "Together these used 187 vCPU-hours."]}}